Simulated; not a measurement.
{"formula": "Ba4SmRu3O12", "space_group": "Cm", "property": "magnetic ground state among collinear orders", "method": {"name": "r²SCAN", "program": "our DFT code", "known_error": "On insulators without a U in our tests, it told rightly whether a magnet has a net moment or is an antiferromagnet in 124 of 135, missed measured ordered moments by 0.4 μB on average, and gave an order to 9 of 22 that really have none. Its competing phases and elements may have used any of our builds. Put on one zero, their energies agreed within 0.13 meV per atom in nine of ten, but about one magnetic run in fifty ended in another state."}, "notes": ["The moments are spins alone, and a site's is that within a sphere whose radius is about 0.4 of its atom's shortest bond. That holds only a third to three quarters of a 4d or 5d ion's spin.", "A label such as Ru6 counts that element's sites, in the structure's order.", "The crystal's structure is within 0.1 Å of space group C2/m.", "Sm is calculated as trivalent, with its 4f electrons held in the core, so their moment and levels are left out. Its PAW file is pslibrary's, regenerated with an added f projector that was set by agreement with VASP.", "Sm's empty 4f level may really lie below the conduction band, and narrow the gap."], "caution": "Some of these results are doubtful; see the notes after them.", "structure": {"cell": {"a": 10.229, "b": 5.937, "c": 29.368, "beta": 91.97}, "sites": [["Ba", "2a", 0, 0, 0], ["Ba", "2a", 0.0006, 0, 0.7379], ["Ba", "2a", 0.0041, 0, 0.5872], ["Ba", "2a", 0.3273, 0, 0.8185], ["Ba", "2a", 0.3309, 0, 0.4059], ["Ba", "2a", 0.3334, 0, 0.6667], ["Ba", "2a", 0.3372, 0, 0.254], ["Ba", "2a", 0.6603, 0, 0.4853], ["Ba", "2a", 0.6636, 0, 0.3346], ["Ba", "2a", 0.6672, 0, 0.0712], ["Ba", "2a", 0.6709, 0, 0.9205], ["Ba", "2a", 0.9937, 0, 0.1519], ["Sm", "2a", 0.3322, 0, 0.5362], ["Sm", "2a", 0.6655, 0, 0.2029], ["Sm", "2a", 0.9993, 0, 0.8695], ["Ru", "2a", 0.0076, 0, 0.2836], ["Ru", "2a", 0.3233, 0, 0.1221], ["Ru", "2a", 0.3328, 0, 0.0358], ["Ru", "2a", 0.3414, 0, 0.9504], ["Ru", "2a", 0.657, 0, 0.7888], ["Ru", "2a", 0.6662, 0, 0.7024], ["Ru", "2a", 0.6744, 0, 0.6171], ["Ru", "2a", 0.99, 0, 0.4552], ["Ru", "2a", 0.9982, 0, 0.3699], ["O", "2a", 0.1349, 0, 0.4982], ["O", "2a", 0.1548, 0, 0.3322], ["O", "2a", 0.1762, 0, 0.0734], ["O", "2a", 0.1968, 0, 0.9073], ["O", "2a", 0.4674, 0, 0.1652], ["O", "2a", 0.4915, 0, 0.9989], ["O", "2a", 0.5096, 0, 0.7401], ["O", "2a", 0.5296, 0, 0.5741], ["O", "2a", 0.8014, 0, 0.8318], ["O", "2a", 0.8247, 0, 0.6655], ["O", "2a", 0.8396, 0, 0.4068], ["O", "2a", 0.8635, 0, 0.2404], ["O", "4b", 0.0687, 0.2659, 0.8206], ["O", "4b", 0.0748, 0.2321, 0.4144], ["O", "4b", 0.0896, 0.268, 0.6579], ["O", "4b", 0.096, 0.2341, 0.2517], ["O", "4b", 0.2349, 0.2342, 0.1539], ["O", "4b", 0.2394, 0.2678, 0.7477], ["O", "4b", 0.2564, 0.2319, 0.9912], ["O", "4b", 0.2626, 0.2653, 0.5853], ["O", "4b", 0.4018, 0.2652, 0.487], ["O", "4b", 0.4059, 0.2321, 0.0811], ["O", "4b", 0.4251, 0.2679, 0.3246], ["O", "4b", 0.4297, 0.2349, 0.9187]], "relaxed_in": "r²SCAN", "starting_structure": "a calculated one from the Materials Project"}, "values": {"magnetic_order_without_4f_moments": "antiferromagnetic", "kind_of_order_is_decided_in_this_method": true, "net_moment_without_4f_moments_μB_per_formula_unit": 0.0, "site_moments_without_4f_moments_μB": {"Ru6": [0.63, -0.63], "Ru7": [1.26, -1.26], "Ru5": [1.3, -1.3], "Ru9": [0.62, -0.62], "Ru3": [0.63, -0.63], "Ru8": [1.26, -1.26], "Ru4": [1.26, -1.26], "Ru1": [1.3, -1.3], "Ru2": [1.3, -1.3], "O13": [0.12, -0.12], "O20": [0.12, -0.12], "O15": [0.08, -0.08], "O18": [0.05, -0.05], "O14": [0.08, -0.08], "O19": [0.08, -0.08], "O16": [0.12, -0.12], "O17": [0.12, -0.12], "O23": [0.06, -0.06], "O22": [0.05, -0.05], "O24": [0.12, -0.12], "O21": [0.12, -0.12], "O7": [0.05, -0.05], "O10": [0.11, -0.11], "O5": [0.12, -0.12], "O12": [0.12, -0.12], "O6": [0.11, -0.11], "O11": [0.11, -0.11], "O8": [0.11, -0.11], "O9": [0.12, -0.12], "O1": [0.11, -0.11], "O4": [0.11, -0.11], "O2": [0.04, -0.04], "O3": [0.05, -0.05]}, "list_of_orders": [{"order": "the ground state's order (spins opposed in half of the Ru–Ru pairs at 2.48 Å, half at 2.50 Å, half at 5.84 Å, all at 5.89 Å and 2/3 at 5.93 Å)", "energy_meV_per_magnetic_atom": -50}, {"order": "spins opposed in half of the Ru–Ru pairs at 2.48 Å, half at 2.50 Å, all at 5.84 Å, none at 5.89 Å and 2/3 at 5.93 Å", "energy_meV_per_magnetic_atom": -49}, {"order": "spins opposed in half of the Ru–Ru pairs at 2.48 Å, half at 2.50 Å, all at 5.84 Å, all at 5.89 Å and none at 5.93 Å", "energy_meV_per_magnetic_atom": -48}, {"order": "spins opposed in half of the Ru–Ru pairs at 2.48 Å, half at 2.50 Å, 1/3 at 5.84 Å, 1/3 at 5.89 Å and none at 5.93 Å", "energy_meV_per_magnetic_atom": -41}, {"order": "spins opposed in all of the Ru–Ru pairs at 2.48 Å, all at 2.50 Å, 2/3 at 5.84 Å, 2/3 at 5.89 Å and none at 5.93 Å", "energy_meV_per_magnetic_atom": -12.8}, {"order": "spins opposed in none of the Ru–Ru pairs at 2.48 Å, all at 2.50 Å, none at 5.84 Å, none at 5.89 Å and none at 5.93 Å", "energy_meV_per_magnetic_atom": 0}]}, "ground_state": {"method": "r²SCAN", "program": "our DFT code", "energy_above_hull_meV_per_atom": 4}, "notes_on_the_results": {"notes": ["By their coarse meshes of k-points, the list's energies can be several meV off.", "The crystal's relaxation began in space group C2/m with 60 atoms in the primitive cell, and didn't keep that symmetry.", "Spins are parallel out to 2.51 Å, and opposed in all of the Ru5–Ru6 pairs at 2.54 Å and in all of the Ru1–Ru9 pairs at 2.54 Å.", "This is the lowest state found from 60 collinear starts. The list's distances and energies, per Ru, are from rougher runs with fewer k-points, on the structure relaxed from parallel spins. With the two compared states relaxed and with the full k-points, this state lies 66 meV per Ru below the state that parallel spins led to. Some spins of a parallel start turned over by themselves, so there is no relaxed parallel state to compare with. The list leaves out further states, from −40 up. In the list, the state at 0 is a metal.", "Without a U, the gap in r²SCAN of a compound with moments on an open d shell can be several times too narrow.", "The ground state leaves out spin–orbit coupling, which is strong on Ru, and can change or remove the moments, and with them the order and any gap."]}}